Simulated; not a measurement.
{"formula": "Mg2AsN3", "space_group": "Cmc2_1", "property": "vacancy", "of": {"defect": "Mg vacancy", "charge": 0}, "method": {"name": "r²SCAN supercell, relaxed in a fixed cell", "program": "dft", "known_error": "In 25 pure metals the vacancy's energy was 0.3 eV from the measured one on average and up to 1.1 eV off, and five vacancies other than O's in compounds with a gap were 0.2 to 1.1 eV too low; no alloy or metallic compound was checked, and of magnetic compounds only two oxides, whose O vacancies were 0.3 and 0.9 eV too high."}, "notes": ["It is in a supercell of 96 atoms that repeats every 11.5 Å.", "In the compound the chemical potential of Mg is at most its element's, and wherever it is lower, the vacancy costs less by as much.", "Only the neutral defect was calculated, though in a crystal with a gap a charged one may cost less.", "The remaining notes are on the crystal's structure and ground state.", "The gap in r²SCAN is typically 20 to 30% too narrow, by our tests."], "caution": "Some of these results are doubtful; see the notes after them.", "structure": {"cell": {"a": 9.93, "b": 5.745, "c": 5.036}, "sites": [["Mg", "8b", 0.1661, 0.163, 0], ["As", "4a", 0, 0.3334, 0.5005], ["N", "4a", 0, 0.3675, 0.8674], ["N", "8b", 0.1494, 0.1884, 0.4138]], "relaxed_in": "r²SCAN", "starting_structure": "a calculated one, made by putting other elements into a structure from the Materials Project or the Crystallography Open Database and relaxing it with the learned potential PET-OMat"}, "values": {"formation_energy_with_its_atom_put_in_its_element_eV": 6.28, "element_as": "hcp Mg (space group P6_3/mmc)", "change_of_net_moment_muB": 0.0}, "ground_state": {"method": "r²SCAN", "program": "dft", "energy_above_hull_meV_per_atom": 0, "magnetic_order": "none"}, "notes_on_the_results": {"notes": ["With no atom moved, it would take 7.83 eV in a run without spin, and perhaps far less with spin.", "Relaxing moves the nearest atoms: 4 N by between 1.54 Å inwards and 0.38 Å outwards. The distances that shorten by 0.4 Å or more, to under 3.6 Å, are 1 N–N from 3.50 to 1.11 Å, 3 Mg–N from 2.96 to 2.43 Å, 1 As–N from 4.06 to 2.93 Å, 1 Mg–N from 3.76 to 3.29 Å, 1 Mg–N from 4.10 to 3.34 Å, 1 Mg–N from 4.42 to 3.41 Å and 8 more, which may include new bonds.", "The crystal's gap in r²SCAN is 3.26 eV, and the vacancy leaves 2.0 electrons in it, about 0.3 eV above the valence band, and 2.0 empty states in it, about 2.8 eV above the valence band. Further filled levels lie up to about 0.2 eV above the valence band.", "A learned potential (PET-OMat) gave DFT its first guess. It also pushed the atoms around this vacancy to look for other minima, and the lowest that it reached in that way led DFT to the form that counts. Such a search can miss a still lower one. Four further starting structures for DFT had a new bond between two of the vacancy's anions. Those gave no clearly lower form. Also relaxed: the same site from a starting structure with bonded anions, 0.22 eV higher (its largest move is N's 1.37 Å, its shortest new contact is N–N at 1.12 Å and its highest filled level lies about 0.4 eV above the valence band); the same site from a starting structure with bonded anions, 0.42 eV higher (its largest move is N's 1.82 Å, its shortest new contact is N–N at 1.14 Å and its highest filled level lies about 0.4 eV above the valence band); the same site from its first guess, 0.44 eV higher (its largest move is N's 0.26 Å); the same site from a starting structure with bonded anions, 2.61 eV higher."]}, "run_times": {"this_property": ["The learned potential PET-OMat, relaxations of a supercell with a vacancy (95 atoms, 1 defect position): 60 s on 16 vCPUs (Intel Xeon).", "r²SCAN relaxation in a fixed cell, 8 runs (4 k-points): from 23 s (96 atoms, 5 steps) to 98 s (95 atoms, spin-polarised, 11 steps) on 16 vCPUs (AMD EPYC), summing to 7.3 min.", "r²SCAN single point, 16 runs (95 atoms): from 18 s (4 k-points) to 45 s (16 k-points) on 16 vCPUs (AMD EPYC), summing to 8.6 min.", "r²SCAN single point, 2 runs (12 atoms): 6 s (32 k-points) and 10 s (128 k-points) on 4 vCPUs (AMD EPYC).", "Together these used 4.5 vCPU-hours.", "Its runs, timed or not, include those on the perfect crystal, but not any shared ones behind its element's energy."]}}